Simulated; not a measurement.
{"formula": "BaGeRuO6", "space_group": "P312", "property": "effective masses", "method": {"name": "r²SCAN without spin–orbit coupling or phonons, as the bare bands' conductivity masses, averaged over each edge's carriers at 300 K", "program": "The DFT code and BoltzTraP2 26.3.1", "known_error": "We have no test on magnets or on bands as narrow as its electrons' and holes', whose masses depend strongly on the functional, and whose real carriers often hop as small polarons."}, "notes": ["A carrier's mass is the harmonic mean over directions.", "The distance to the next band is the least at one k-point, among the states within 0.1 eV of the edge.", "The masses are averaged over magnetic domains.", "The moments are held in their order, which a real crystal may have lost at 300 K. Another order, even of nearly the same energy, can halve or double a heavy mass.", "The remaining notes are on the crystal's structure and ground state.", "r²SCAN can choose the wrong magnetic order, or give one to a crystal that really has none."], "caution": "Some of these results are doubtful; see the notes after them.", "structure": {"cell": {"a": 5.11, "c": 5.733}, "sites": [["Ba", "1a", 0, 0, 0], ["Ge", "1d", "1/3", "2/3", 0.5], ["Ru", "1f", "2/3", "1/3", 0.5], ["O", "6l", 0.0019, 0.3973, 0.311]], "relaxed_in": "r²SCAN", "starting_structure": "a calculated one from the Alexandria database"}, "values": {"electron_mass_mₑ": 4.8, "electron_masses_by_direction_mₑ": {"in the ab plane": 5.1, "along c": 4.4}, "electron_density_of_states_mass_mₑ": 5.7, "effective_density_of_conduction_states_at_300_K_per_cm3": 3.4e+20, "distance_to_the_next_conduction_band_of_its_spin_eV": 0.23, "hole_mass_mₑ": 5.2, "hole_masses_by_direction_mₑ": {"in the ab plane": 4.3, "along c": 8.5}, "hole_density_of_states_mass_mₑ": 4.2, "effective_density_of_valence_states_at_300_K_per_cm3": 2.1e+20, "distance_to_the_next_valence_band_of_its_spin_eV": 0.2}, "ground_state": {"method": "r²SCAN", "program": "dft", "energy_above_hull_meV_per_atom": 55, "magnetic_order": "antiferromagnetic"}, "notes_on_the_results": {"notes": ["The gap of these bands, 0.48 eV, is well under HSE06's, 1.72, but HSE06 can overstate the gaps of such compounds, so either may be the nearer.", "The real crystal may be a metal, without these band edges.", "The magnetic cell is twice as large as the crystal's primitive cell. That folds the bands, so the next band can be the same one, brought from another wavevector.", "The remaining notes are on the crystal's structure and ground state.", "In its magnetic order, a distortion strains the crystal by up to 2.9% and shifts atoms by up to 0.07 Å, which is averaged out in the structure that is given.", "Without a U, the gap in r²SCAN of a compound with moments on an open d shell can be several times too narrow.", "The ground state leaves out spin–orbit coupling, which is strong on Ru, and can change or remove the moments, and with them the order and any gap."]}, "run_times": {"this_property": ["r²SCAN single point with band energies, 5 runs (18 atoms, 450 k-points, spin-polarised): from 59 s (bands at 68 k-points) to 2.3 min (bands at 320 k-points) on 16 vCPUs (AMD EPYC), summing to 8.0 min.", "BoltzTraP2, band interpolation and Boltzmann transport (18 atoms, 8 bands, 434 irreducible k-points): 6 s on 4 vCPUs (AMD EPYC).", "Together these used 2.1 vCPU-hours."]}}